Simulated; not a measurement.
{"title": "Ca dissolved in NbAl₃", "series": ["Ca in intermetallic compounds, on a host atom's site", "Guests in NbAl₃, on the Al site", "Guests in NbAl₃, on the Nb site"], "method": "Plane-wave PAW DFT in our DFT code, in a neutral periodic cell of the ideal crystal, of fixed size, at 0 K, with no zero-point energy or spin–orbit coupling. The learned potential PET-OMat-S 1.0 proposed starting structures, and gives none of the values. r²SCAN relaxed them with quicker settings: a 2×2×2 k-mesh, a smearing of 0.2 eV, coarser grids, larger cores for a host's late metals, and plane waves that fade out around 390 eV. r²SCAN's energies are single points at those structures, on a 6×6×5 mesh (interpolated from a coarser one) with that cutoff at 390 eV and a search for lower electronic and magnetic states, and are extrapolated from a smearing of 0.1 eV to none. PBEsol, RPBE and optB86b-vdW gave single points on the coarse mesh, with spin only where r²SCAN has moments and with those structures stretched to each one's own lattice, and take r²SCAN's correction for the mesh.", "definitions": "A solution energy is that of putting one guest atom in the crystal, and is positive where that costs energy. The guest comes from face-centred cubic Ca. A removed host atom goes to a reservoir at either of two limits. Each is where the host meets that pure element (body-centred cubic Nb; face-centred cubic Al) or, if that comes first, where the other element's vacancies cost nothing. Each method has its own limits, which are named as in r²SCAN. These are outer bounds, which ignore antisites, the host's other compounds and any that the guest would form. A relaxation volume is by how much the defect would swell the crystal at a fixed shape (which the bulk modulus also assumes), from the cell's pressure. The strain energy is roughly what that swelling would take off the solution energy, and hasn't been taken off. A route's highest saddle includes the making of any vacancy, and so is its activation energy in equilibrium, along its easiest direction. Routes and sites that aren't listed aren't compared, and may be lower.", "known_errors": "These solution energies haven't been checked against measurements. In compounds, activation energies were on average 51% off the measured ones, and 9 of 10 were too high. That misses our mark for the values. In tests, a final mesh 1.6 times as dense moved 9 solution energies by 0.03 eV on average (0.9% of their size, and 0.06 eV at most). Cells of twice the size moved 15 solution energies by 0.05 eV on average (1.4% of their size, and 0.19 eV at most). VASP in our DFT code's place moved 9 solution energies by 0.01 eV on average (0.3% of their size, and 0.03 eV at most).", "host": {"name": "NbAl₃", "structure": "TiAl₃ type", "space_group": "I4/mmm (139)", "r²SCAN lattice constants, Å": [3.835, 3.835, 8.579], "r²SCAN bulk modulus, GPa": 136, "supercell": "108 sites, at least 11.5 Å from their images", "formation energy, eV per atom": {"r²SCAN": -0.48, "PBEsol": -0.42, "RPBE": -0.42, "optB86b-vdW": -0.42}, "r²SCAN mean Bader charges, e": {"Nb": -0.58, "Al": 0.19}, "r²SCAN chemical potentials, in eV from the pure elements'": {"Nb-rich": {"Nb": 0.0, "Al": -0.64}, "Al-rich": {"Nb": -1.93, "Al": 0.0}}}, "sites": {"on the Nb site": {"solution energy, eV": {"against pure Nb": {"r²SCAN": 2.82, "PBEsol": 2.31, "RPBE": 2.5, "optB86b-vdW": 2.2}, "Nb-rich": {"r²SCAN": 2.82, "PBEsol": 2.31, "RPBE": 2.5, "optB86b-vdW": 2.2}, "Al-rich": {"r²SCAN": 0.9, "PBEsol": 0.61, "RPBE": 0.83, "optB86b-vdW": 0.52}}, "agreement": "r²SCAN, PBEsol, RPBE and optB86b-vdW put its value against pure Nb from 2.20 to 2.82 eV, a spread of 22% of r²SCAN's value.", "in r²SCAN": {"guest's nearest atoms' distances, Å": {"Al": [2.79, 2.79, 2.79, 2.79, 2.95, 2.95, 2.95, 2.95, 2.95, 2.95, 2.95, 2.95]}, "guest's Bader charge, e": 1.03, "guest's Bader volume, Å³": 11.9, "guest's moment, μB": 0.0, "relaxation volume, Å³": 13.1, "those distances in the perfect crystal, Å": {"Al": [2.71, 2.71, 2.71, 2.71, 2.88, 2.88, 2.88, 2.88, 2.88, 2.88, 2.88, 2.88]}, "guest's distance from the site, Å": 0.0, "largest move of a host atom, Å": 0.08, "strain energy of the fixed cell, eV": 0.04, "atoms around the guest (x y z from it, Å)": "Al -1.97 -1.97 0.00; Al 1.97 1.97 0.00; Al 1.97 -1.97 0.00; Al -1.97 1.97 0.00; Al 0.00 -1.97 2.19; Al 1.97 0.00 2.19; Al 0.00 -1.97 -2.19; Al -1.97 0.00 2.19; Al 0.00 1.97 2.19; Al -1.97 0.00 -2.19; Al 1.97 0.00 -2.19; Al 0.00 1.97 -2.19"}}, "on the Al site": {"solution energy, eV": {"against pure Al": {"r²SCAN": 2.64, "PBEsol": 2.34, "RPBE": 2.49, "optB86b-vdW": 2.2}, "Nb-rich": {"r²SCAN": 2.0, "PBEsol": 1.77, "RPBE": 1.93, "optB86b-vdW": 1.64}, "Al-rich": {"r²SCAN": 2.64, "PBEsol": 2.34, "RPBE": 2.49, "optB86b-vdW": 2.2}}, "agreement": "r²SCAN, PBEsol, RPBE and optB86b-vdW put its value against pure Al from 2.20 to 2.64 eV, a spread of 17% of r²SCAN's value.", "in r²SCAN": {"guest's nearest atoms' distances, Å": {"Nb": [2.85, 2.85, 2.85, 2.85], "Al": [2.93, 2.93, 2.93, 2.93, 2.93, 2.93, 2.93, 2.93]}, "guest's Bader charge, e": 1.06, "guest's Bader volume, Å³": 11.5, "guest's moment, μB": 0.0, "relaxation volume, Å³": 13.5, "those distances in the perfect crystal, Å": {"Nb": [2.71, 2.71, 2.71, 2.71], "Al": [2.88, 2.88, 2.88, 2.88, 2.88, 2.88, 2.88, 2.88]}, "guest's distance from the site, Å": 0.0, "largest move of a host atom, Å": 0.14, "strain energy of the fixed cell, eV": 0.05, "atoms around the guest (x y z from it, Å)": "Nb 2.02 -2.01 0.00; Nb -2.02 -2.02 0.00; Nb -2.02 2.02 0.00; Nb 2.02 2.02 0.00; Al 0.00 -1.97 -2.17; Al -1.97 0.00 -2.17; Al 0.00 -1.97 2.17; Al 1.97 0.00 2.17; Al 1.97 0.00 -2.17; Al -1.97 0.00 2.17; Al 0.00 1.97 2.17; Al 0.00 1.97 -2.17", "each Wyckoff site's energy over the lowest, with the quicker settings, eV": [["2b", 0.0], ["4d", 0.81]]}}}, "compared": {"Nb-rich": {"lowest of these sites": {"r²SCAN": "Al site", "PBEsol": "Al site", "RPBE": "Al site", "optB86b-vdW": "Al site"}, "each route's highest saddle over the guest on its lowest site, eV": {"by Al vacancies": {"r²SCAN": 3.3, "PBEsol": 3.07, "RPBE": 2.78, "optB86b-vdW": 2.91}}}, "Al-rich": {"lowest of these sites": {"r²SCAN": "Nb site", "PBEsol": "Nb site", "RPBE": "Nb site", "optB86b-vdW": "Nb site"}, "each route's highest saddle over the guest on its lowest site, eV": {"by Al vacancies": {"r²SCAN": 5.68, "PBEsol": 5.37, "RPBE": 5.0, "optB86b-vdW": 5.16}}}}, "run_times": ["r²SCAN relaxation of the perfect supercell, in our DFT code (108 atoms): 38 s on 16 vCPUs (AMD EPYC).", "r²SCAN single points at the full cutoff, on the fine mesh with a search for lower electronic states, and on the coarse mesh, in our DFT code, 3 runs (108 atoms): 27 to 32 s each on one H100.", "single points in PBEsol, RPBE, optB86b-vdW, in our DFT code, 3 runs (108 atoms): 12 to 14 s each on one H100.", "relaxations of a reference crystal or molecule in each functional, in our DFT code, 8 runs (1 to 4 atoms): 5 to 50 s each on 8 vCPUs (AMD EPYC, Intel Xeon, Intel Xeon 6975P-C).", "a search for single sites' forms with the learned potential PET-OMat-S 1.0, which only proposes structures, 2 runs (108 atoms): 35 to 63 s each on 4 vCPUs (AMD EPYC).", "r²SCAN relaxations of one site, in our DFT code, 2 runs (108 atoms): 42 to 71 s each on 8 vCPUs (AMD EPYC 9755)."]}